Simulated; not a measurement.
{"series": "β-hydride elimination, as the top layers change (reaction: C(CH₃)₃* → H* + CH₂C(CH₃)₂(g); crystal: Si; face: (001)-2×1; cover of the other sites: H; site: the two atoms of one dimer; other atom's group: H)", "what_changes": "the top layers", "about": "These values are gathered from the members' own records, and the series may have further members that aren't given here. A pair of members is compared in the methods that have both. The methods disagree on it if two put it in opposite orders, each by more than any stated margin, and it's otherwise too close to tell if one is within that margin. Signs are counted likewise. A percentage is null where the mean size is within the margin. Agreement between methods doesn't show that they're right.", "quantities": [{"quantity": "the reaction energy, in eV", "methods_and_checks": ["Plane-wave PAW DFT on slabs in the DFT code, with no zero-point terms. A learned potential proposed the structures, r²SCAN+rVV10 converged them, and any other method is a single point on those. Too few measurements were found to check this sort of step. Against 2 barriers to ethylene's leaving from ethyl groups on Si(001), with and without Ge, with zero-point terms added and the lowest of our mechanisms for each, r²SCAN+rVV10 was off by 0.06 eV on average (3% of their mean size), and too high in 1. On the same structures the error was 0.17 eV (9%) in HSE06-D3(BJ), 0.16 eV (8%) in rev-vdW-DF2, 0.59 eV (31%) in RPBE. Both references rest on desorption peaks with an assumed prefactor, and are uncertain by about 15%. RPBE has no dispersion term, so can put a state that dispersion binds, as it does a large adsorbed molecule, far too high. The methods' agreement is therefore also counted without it."], "members": [{"member": "the crystal's own, at the two atoms of one dimer (Si–C(CH₃)₃ and Si–H)", "r²SCAN+rVV10": 1.35, "HSE06-D3(BJ)": 1.49, "rev-vdW-DF2": 1.26, "RPBE": 0.36, "ωB97M-V": 1.44}, {"member": "with its top layer of Ge, at the two atoms of one dimer (Ge–C(CH₃)₃ and Ge–H)", "r²SCAN+rVV10": 1.29, "HSE06-D3(BJ)": 1.41, "rev-vdW-DF2": 1.19, "RPBE": 0.31, "ωB97M-V": 1.34}], "agreement": {"margin": 0.03, "all methods but RPBE": {"on_each_member's_sign": {"agree": 2, "disagree": 0}, "on_each_pair's_order": {"agree": 1, "disagree": 0}}, "all methods": {"on_each_member's_sign": {"agree": 2, "disagree": 0}, "on_each_pair's_order": {"agree": 1, "disagree": 0}}, "HSE06-D3(BJ) against r²SCAN+rVV10": {"on_each_member's_sign": {"agree": 2, "disagree": 0}, "on_each_pair's_order": {"agree": 1, "disagree": 0}, "mean_difference": 0.13, "mean_absolute_difference_as_percent_of_the_mean_size": 9.8, "mean_absolute_difference_in_changes_between_members_as_percent_of_their_mean_size": 33.3}, "rev-vdW-DF2 against r²SCAN+rVV10": {"on_each_member's_sign": {"agree": 2, "disagree": 0}, "on_each_pair's_order": {"agree": 1, "disagree": 0}, "mean_difference": -0.095, "mean_absolute_difference_as_percent_of_the_mean_size": 7.2, "mean_absolute_difference_in_changes_between_members_as_percent_of_their_mean_size": 16.7}, "ωB97M-V against r²SCAN+rVV10": {"on_each_member's_sign": {"agree": 2, "disagree": 0}, "on_each_pair's_order": {"agree": 1, "disagree": 0}, "mean_difference": 0.07, "mean_absolute_difference_as_percent_of_the_mean_size": 5.3, "mean_absolute_difference_in_changes_between_members_as_percent_of_their_mean_size": 66.7}, "RPBE against r²SCAN+rVV10": {"on_each_member's_sign": {"agree": 2, "disagree": 0}, "on_each_pair's_order": {"agree": 1, "disagree": 0}, "mean_difference": -0.985, "mean_absolute_difference_as_percent_of_the_mean_size": 74.6, "mean_absolute_difference_in_changes_between_members_as_percent_of_their_mean_size": 16.7}}}]}